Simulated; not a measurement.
{"formula": "Hg2Ga2IBr", "space_group": "Pmc2_1", "property": "electric field gradients and quadrupole couplings", "method": {"name": "r²SCAN+rVV10", "program": "dft", "known_error": "These runs use's own PAW data, which differ from the ground state's."}, "notes": ["The gradients are for atoms at rest. Vzz is the tensor's principal value of largest size. A coupling is the size of eQVzz/h, for the isotope's tabulated quadrupole moment Q (Stone, IAEA, INDC(NDS)-0833, 2021). A site's number counts its element's sites in the structure's order.", "Spin–orbit coupling is left out, which can move the gradients at and beside Hg and I. In our tests it moved some heavy elements' by next to nothing, and Bi's in Bi₂Se₃ by over half.", "The remaining notes are on the crystal's structure and ground state.", "With spin–orbit coupling a gap in r²SCAN+rVV10 is usually too narrow, so it needn't be nearer the real one than the gap without."], "caution": "Some of these results are doubtful; see the notes after them.", "structure": {"cell": {"a": 4.334, "b": 9.259, "c": 9.037}, "sites": [["Hg", "2a", 0, 0.1385, 0], ["Hg", "2b", 0.5, 0.1825, 0.242], ["Ga", "2a", 0, 0.1607, 0.462], ["Ga", "2b", 0.5, 0.5031, 0.6741], ["I", "2a", 0, 0.5001, 0.918], ["Br", "2b", 0.5, 0.1819, 0.6716]], "relaxed_in": "r²SCAN+rVV10", "starting_structure": "a calculated one from the Alexandria database"}, "values": {"sites": {"Hg1": {"Vzz_1e21_V_per_m2": -9.84, "asymmetry": 0.29, "Vzz_axis": "at 12° to its shortest bond (to Ga)", "isotope": "201Hg", "quadrupole_coupling_size_MHz": 92.1, "highest_NQR_line_MHz": 46.7}, "Hg2": {"Vzz_1e21_V_per_m2": 6.57, "asymmetry": 0.57, "Vzz_axis": "at 82° to its shortest bond (to Ga)", "isotope": "201Hg", "quadrupole_coupling_size_MHz": 61.4, "highest_NQR_line_MHz": 32.3}, "Ga1": {"Vzz_1e21_V_per_m2": -1.55, "asymmetry": 0.03, "isotope": "69Ga", "quadrupole_coupling_size_MHz": 6.41, "highest_NQR_line_MHz": 3.21}, "Ga2": {"Vzz_1e21_V_per_m2": -0.52, "asymmetry": 0.09, "isotope": "69Ga", "quadrupole_coupling_size_MHz": 2.17, "highest_NQR_line_MHz": 1.09}, "I": {"Vzz_1e21_V_per_m2": -6.01, "asymmetry": 0.83, "isotope": "127I", "quadrupole_coupling_size_MHz": 100, "highest_NQR_line_MHz": 27.2}, "Br": {"Vzz_1e21_V_per_m2": 4.8, "asymmetry": 0.39, "isotope": "79Br", "quadrupole_coupling_size_MHz": 35.8, "highest_NQR_line_MHz": 18.3}}}, "ground_state": {"method": "r²SCAN+rVV10", "program": "dft", "energy_above_hull_meV_per_atom": 123, "magnetic_order": "none"}, "notes_on_the_results": {"notes": ["We haven't compared a gradient at Hg1 and Hg2 with measurement, so the known error doesn't cover it.", "Where the asymmetry is near 1, Vzz's sign and axis say little.", "The remaining notes are on the crystal's structure and ground state.", "Started from a learned potential's guess instead, DFT relaxes the crystal into another form, with space group Pmc2_1 and 28.81 Å³ per atom, which is 26 meV per atom lower, and which the energy above the hull doesn't count.", "At its size, the gap in r²SCAN+rVV10 is typically 20 to 40% too narrow, by our tests, and can be under half the real one."]}, "run_times": {"this_property": ["r²SCAN+rVV10 single point with electric field gradients (12 atoms, 108 k-points): 34 s on 4 vCPUs (Intel Xeon)."]}}